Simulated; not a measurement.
{"formula": "Bi(SO4)F", "space_group": "C2/m", "property": "elastic stiffness", "method": {"name": "r²SCAN, from the stresses under strains of about 1% with the atoms relaxed, at 0 K", "program": "dft", "known_error": "In our tests of r²SCAN on semiconductors and insulators without moments, the bulk modulus was typically 6% from the measured one (167 crystals), and the shear modulus 4%, mostly too high (57)."}, "notes": ["The constants are the independent ones, in Voigt's notation, with x along a and y in the plane of a and b.", "The first three moduli are a polycrystal's, as Hill's means of Reuss's and Voigt's bounds, and they give the sound speeds and the Debye temperature. The hydrostatic bulk modulus is a single crystal's, in the limit of zero pressure. The minimum conductivity is Cahill's estimate of what vibrations alone would carry in the same solid fully disordered, at high temperature, and isn't the crystal's.", "An elastically stable crystal can still have unstable vibrations.", "The values leave out spin–orbit coupling.", "The remaining notes are on the crystal's structure and ground state.", "With spin–orbit coupling a gap in r²SCAN is usually too narrow, so it needn't be nearer the real one than the gap without."], "caution": "Some of these results are doubtful; see the notes after them.", "structure": {"cell": {"a": 9.209, "b": 7.071, "c": 6.586, "beta": 106.52}, "sites": [["Bi", "4i", 0.2072, 0, 0.1424], ["S", "4i", 0.3479, 0, 0.7253], ["O", "4i", 0.2408, 0, 0.5124], ["O", "4i", 0.4957, 0, 0.2784], ["O", "8j", 0.1849, 0.3339, 0.1517], ["F", "4i", 0.0233, 0, 0.8226]], "relaxed_in": "r²SCAN", "starting_structure": "a calculated one from the Alexandria database"}, "values": {"bulk_modulus_GPa": 67.9, "shear_modulus_GPa": 16.8, "young_modulus_GPa": 46.5, "poisson_ratio": 0.39, "elastically_stable": true, "elastic_constants_GPa": {"C11": 97.9, "C12": 28.9, "C13": 41.2, "C22": 180, "C23": 37.5, "C33": 134, "C44": 12.8, "C55": 25.1, "C66": 2.1, "C15": 5.4, "C25": -10.4, "C35": 1.3, "C46": -3.1}, "density_g_per_cm3": 5.24, "hydrostatic_bulk_modulus_GPa": 66.1, "bulk_modulus_bounds_GPa": [66.1, 69.7], "shear_modulus_bounds_GPa": [5.3, 28.3], "universal_anisotropy_index": 22, "bulk_over_shear_modulus": 4.05, "young_moduli_along_x_y_z_GPa": [81.9, 161, 113], "linear_compressibilities_along_x_y_z_per_TPa": [7.44, 3.46, 4.21], "longitudinal_sound_speed_km_per_s": 4.15, "transverse_sound_speed_km_per_s": 1.79, "mean_sound_speed_km_per_s": 2.02, "debye_temperature_K": 246, "minimum_lattice_thermal_conductivity_W_per_m_K": 0.72}, "ground_state": {"method": "r²SCAN", "program": "dft", "energy_above_hull_meV_per_atom": 12, "magnetic_order": "none"}, "notes_on_the_results": {"notes": ["The crystal is so anisotropic that its polycrystal's shear modulus, and what follows from that, is only a rough guide. The stiffness against a strain in the proportions ε₄ = 0.3, ε₆ = 1 is so near zero that a small error could make the crystal unstable.", "With so soft a strain, the shear modulus, and all that follows from that, is rough.", "The remaining notes are on the crystal's structure and ground state.", "Another structure of this formula, one built by analogy with a form of YSO₄F, in space group Pnma, lies 9 meV per atom below the crystal.", "Without spin–orbit coupling, a wide gap in r²SCAN of an oxide of Bi is typically within about 10% of the measured edge of absorption."]}, "run_times": {"this_property": ["r²SCAN relaxation in a fixed cell for the elastic constants, 9 runs (14 atoms, 100 k-points): from 13 s (4 steps) to 25 s (7 steps) on 16 vCPUs (AMD EPYC), summing to 2.8 min."]}}